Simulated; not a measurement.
{"formula": "UTe2Br2", "space_group": "P-1", "property": "effective masses", "method": {"name": "r²SCAN+rVV10 without spin–orbit coupling or phonons, as the bare bands' conductivity masses, averaged over each edge's carriers at 300 K", "program": "The DFT code and BoltzTraP2 26.3.1"}, "notes": ["A carrier's mass is the harmonic mean over directions.", "The distance to the next band is the least at one k-point, among the states within 0.1 eV of the edge.", "The moments are held in their order, which a real crystal may have lost at 300 K. Another order, even of nearly the same energy, can halve or double a heavy mass.", "In reality an actinide's 5f bands are much changed by spin–orbit coupling and by correlation, which are left out, so the figures for any edge that is made of them are only a rough guide.", "The remaining notes are on the crystal's structure and ground state.", "A partly filled 5f shell has several states in r²SCAN, and a calculation can end in one that is up to 0.1 eV per atom above the lowest, with another gap and another ranking of the magnetic orders.", "The ground state's moments on uranium are the spins alone, without the orbital moments that spin–orbit coupling brings. The real moments on uranium, and their order, may be quite different, or they may vanish.", "r²SCAN puts the filled 5f levels of uranium too high and the empty ones too low, so the real gap may be much wider than r²SCAN's, as it was by 1.5 to 2 eV in our tests of three dioxides.", "r²SCAN+rVV10 can choose the wrong magnetic order, or give one to a crystal that really has none."], "caution": "Some of these results are doubtful; see the notes after them.", "values": {"electron_mass_mₑ": 9.9, "electron_masses_by_direction_mₑ": {"at 9° from c": 4.0, "at 6° from [1−10]": 31, "at 3° from [11−1]": 45}, "electron_mass_within_layers_mₑ": 16, "electron_density_of_states_mass_mₑ": 8.0, "effective_density_of_conduction_states_at_300_K_per_cm3": 5.7e+20, "distance_to_the_next_conduction_band_of_its_spin_eV": 0.0, "hole_mass_mₑ": 3.5, "hole_masses_by_direction_mₑ": {"at 10° from c": 1.6, "at 13° from a": 5.4, "normal to the ac plane": 27}, "hole_mass_within_layers_mₑ": 7.3, "hole_density_of_states_mass_mₑ": 5.5, "effective_density_of_valence_states_at_300_K_per_cm3": 3.2e+20, "distance_to_the_next_valence_band_of_its_spin_eV": 0.0}, "structure": {"cell": {"a": 7.257, "b": 7.825, "c": 7.801, "alpha": 67.9, "beta": 67.41, "gamma": 62.08}, "sites": [["U", "2i", 0.1474, 0.2002, 0.0006], ["Te", "2i", 0.1071, 0.5865, 0.6574], ["Te", "2i", 0.2659, 0.4647, 0.1333], ["Br", "2i", 0.1715, 0.9867, 0.7578], ["Br", "2i", 0.4051, 0.8684, 0.2419]], "relaxed_in": "r²SCAN+rVV10", "starting_structure": "a calculated one from the Alexandria database"}, "ground_state": {"method": "r²SCAN+rVV10", "program": "dft", "energy_above_hull_meV_per_atom": 32, "magnetic_order": "antiferromagnetic"}, "notes_on_the_results": {"notes": ["The gap of these bands, 0.75 eV, is well under HSE06's, 1.46, so their edges may be other states than the real ones, or have other shapes.", "The magnetic cell is twice as large as the crystal's primitive cell. That folds the bands, so the next band can be the same one, brought from another wavevector."], "on_the_method": {"known_error": "We have no test on magnets or on bands as narrow as its electrons' and holes', whose masses depend strongly on the functional, and whose real carriers often hop as small polarons."}}, "run_times": {"this_property": ["r²SCAN+rVV10 single point with band energies, 6 runs (20 atoms, 72 k-points, spin-polarised): from 1.7 min (bands at 46 k-points) to 4.8 min (bands at 320 k-points) on 16 vCPUs (Intel Xeon), summing to 20 min.", "BoltzTraP2, band interpolation and Boltzmann transport (20 atoms, 20 bands, 552 irreducible k-points): 9 s on 4 vCPUs (AMD EPYC).", "Together these used 5.3 vCPU-hours."]}}